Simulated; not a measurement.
{"subject": "A step of wet etching: the Ga–O bond of GaCl₂(H₂O)–OGa(OH)₂(H₂O), attacked in water by H₂O₂, keeping its O–O bond, with 3 further water molecules", "context": "The cluster is a free molecule that stands for one site of Ga₂O₃, with no lattice to hold it. A metal starts with at most four neighbours here, fewer than it has in many solids, and so may react far more easily than its film. Its levels include its uptake of water, which is taken to be fast, so they aren't like for like with a nonmetal's. It can take up only the case's own few waters, which it shares with any second metal, so it may still have too few. The etchant is met in peroxide baths. Clusters and etchants are crossed systematically, so this needn't be a workable etch, and one step's rate isn't a film's etch rate.", "cluster_smiles": "[OH][Ga]([OH])(<-[OH2])[O:2][Ga:1](<-[OH2])([Cl])[Cl]", "etchant_smiles": "[OH:3]O", "numbered_atoms": "1 is the centre, 2 leaves it, and 3 or an atom like it attacks. Protons on N, O, S and halogens are free to move, so the names are of the starting forms.", "total_charge": 0, "method": {"search": "A learned potential (OrbMol-v2), with a correction for the solvent that we fitted to DFT, searched at random for the complexes, intermediates and saddles, with protons passing directly or by way of the other molecules. It kept only paths on which the named etchant breaks the named bond, though a water may bind the centre too, and which leave the cluster's other bonds whole. So an attack by another of the molecules, on another bond or on a capping group may be faster. It also left out structures with a further bridge to a metal, which can be much lower. Most of that search ran on a quicker network that we taught to copy the potential, which then refined the lowest. A second search tried more of the waters on each metal, and other ways of sharing them and their protons, at the minima and saddles of the likelier paths, and a third did so again at those that then seemed to decide the barrier. DFT converged those that seemed clearly lower, and ωB97M-V chose among them. B3LYP-D4 binds each of a metal's ligands about 10 kJ/mol more weakly than ωB97M-V. That, and its liking for H₃O⁺, were then allowed for in choosing those forms, the paths and the side wells. All structures are closed shells, so no path by way of radicals, or of the solid's own electrons and holes, was searched.", "structures_and_vibrations": "B3LYP-D4 in PySCF, in a C-PCM continuum of water with SMD's radii (but at least 2 Å for metals), then converged the lowest candidates, followed each saddle downhill to both its ends by relaxations in short steps, and gave the vibrations, by differences of its forces. Its basis is def2-SVP on H to F, and def2-TZVP on heavier atoms without the main groups' f functions, with diffuse functions on N, chalcogens and halogens. Every structure, vibration and energy here is from DFT or beyond. ", "energies": "Final energies are single points by PySCF, in the def2-TZVPD basis with density fitting, in SMD's continuum of water at 25 °C, with SMD18's radii for Br and I and at least 2 Å for each metal. Elements past Kr have def2's scalar-relativistic core potentials, and there is no other relativity, no spin–orbit coupling and no counterpoise correction. The second continuum is C-PCM, with 1.2 times the van der Waals radii (1.32 Å for H, and at least 2.4 Å for metals) and no surface tensions. The values in a vacuum are on the same structures. There most ions with two or more negative charges don't bind their last electrons, which only the basis holds in. CCSD(T) is a composite estimate of its basis limit in a vacuum, with ωB97M-V's solvation energy added: Hartree–Fock in quadruple zeta, MP2's correlation extrapolated from triple and quadruple zeta (both by PySCF), and Psi4's DLPNO-CCSD(T) less its local MP2 in triple zeta, with its normal cut-offs, but for a tight one on pairs and looser ones on triples. The bases are jun-cc-pV(n+d)Z for H, B to F and Al to Cl, cc-pwCVnZ for the d block, and aug-cc-pwCVnZ less its highest diffuse shell for the heavier p block, with core potentials from Cu on. The d block's outer cores and the heavier p block's d shells are correlated, and other cores are frozen. On 14 small reactions of ours, the local approximation was 0.014 eV (0.6% of their mean size) from canonical CCSD(T) on average, and at most 0.04 eV (3%), and bound every complex a little too weakly.", "charges_and_bond_orders": "Charges, Wiberg's bond orders (both in intrinsic atomic orbitals) and frontier levels are ωB97M-V's in SMD. Atoms are numbered by their lines in that point's own structure, and angles are in degrees.", "free_energies": "A free energy adds to each method's energy the zero-point and thermal terms of a rigid rotor and harmonic oscillator, with Grimme's free-rotor entropy for soft modes, at 1 mol/L. Each state is the lowest arrangement that was found for it, with no symmetry number or entropy of conformers, so values are for one bond. Changes of conformer and of hydrogen bonds, the moves of protons away from an intermediate's centre or within the reactants' and products' complexes, and a metal's uptake of water are all taken to be fast.", "barriers_and_rates": "The barrier is the largest rise in free energy along the path, from the separate reactants, their complex, or any intermediate that is reached before that rise's top. B3LYP-D4, with estimated thermal terms, judges which minima off the path are so reached. But where such a minimum seemed deep enough to raise the barrier, and its way in lay within about 30 kJ/mol of that top, ωB97M-V at 25 °C settles it for all methods. Every method's barrier is along the path that is lowest by ωB97M-V, which needn't be its own lowest. Rates are Eyring's, with no tunnelling or recrossing. The continuum is that of pure water at 25 °C at every temperature, which is a rough stand-in for a hot or concentrated bath, and its own entropy is counted in the energy. Bringing molecules together costs a gas's entropy here, so a barrier from the separate reactants probably grows too fast with temperature, by roughly 15 kJ/mol in 100 K, and these rates give no reliable activation energy."}, "known_errors": "These calculations missed their check against measurements, in every method. On 31 measured rates of molecules in water, ωB97M-V's barriers are 13 kJ/mol (17%) off on average, which is over a hundredfold in rate. It orders 49 of 53 clearly different pairs of molecules' rates rightly, but its differences are about as far off as the measured ones are large. Against 19 etch rates of Si, Ge and their compounds, each taken as one site's barrier, it's 27 kJ/mol (30%) off, and orders only 16 of 21 clear pairs rightly, so it doesn't predict selectivities. Its 22 activation energies are 30 kJ/mol (51%) too low on average. No molecule tested an oxidation, fluoride's attack on Si, or any bond of Si or Ge but Si–O, and nothing tested HfO₂, ZrO₂, a low-k film or any III–V compound but AlN. For metals, ωB97M-V's barriers are 15 kJ/mol (29%) too low on average for eight exchanges on dissolved Al and Ga. Against nine etch rates of metals' oxides they are 44 (54%) too low, and order only 8 of 14 clear pairs rightly. In our own tests, three new searches in place of the one, with an earlier and less thorough way of following them up, moved 102 barriers by 4 kJ/mol (6%) on average, 13 of them by over 10, and by at most 26. Converging and vibrating the structures again in a triple-zeta basis on every atom moved 21 smaller cases' barriers by 1.2 kJ/mol (1.4%) on average, and by at most 4. The forces leave out the grid's response. Adding it, on a finer grid, moved 34 structures' free energies by 0.3 kJ/mol on average (0.4% of a typical barrier), and by at most 3.", "separate_reactants": {"about": "The zero of every level is the cluster alone at 1 mol/L, and the etchant together with its waters at 1 mol/L, each in the continuum. The cluster's form has OH(Ga) and OH(Ga)(Ga) in place of the named form's O(Ga)(Ga) and OH₂(Ga), since none was found that is clearly lower by ωB97M-V. Its metal has taken up no more water there, so the other levels include any that it then binds.", "cluster": {"centre": "Ga6", "centre's_charge": 1.1, "centre's_neighbours": [{"atoms": "Ga6–O5", "group": "OH(Ga), which leaves", "length_ang": 1.914, "bond_order": 0.47, "charge": -0.81, "hydrogen_bonds_accepted": 0}, {"atoms": "Ga6–O7", "group": "OH", "length_ang": 1.854, "bond_order": 0.61, "charge": -0.85, "hydrogen_bonds_accepted": 1, "angle_from_the_leaving_atom": 99}, {"atoms": "Ga6–Cl8", "group": "Cl", "length_ang": 2.198, "bond_order": 0.85, "charge": -0.41, "hydrogen_bonds_accepted": 0, "angle_from_the_leaving_atom": 108}, {"atoms": "Ga6–Cl9", "group": "Cl", "length_ang": 2.2, "bond_order": 0.84, "charge": -0.41, "hydrogen_bonds_accepted": 0, "angle_from_the_leaving_atom": 109}], "highest_filled_eV": -10.901, "lowest_empty_eV": 0.189}, "etchant_with_its_waters": {"molecules": "H₂O₂ + 3 H₂O", "highest_filled_eV": -10.452}}, "mechanism": "binding first: the metal takes a new group, beside its waters or in place of one, and the bond breaks afterwards", "lowest_path_found": [{"point": "the reactants' complex", "molecules": "Ga₂H₆O₅Cl₂ + H₂O₂ + 3 H₂O", "free_energy_at_25_C_kJ_per_mol": {"ωB97M-V": -2.4, "PBE0-D3(BJ)": -11.3, "r²SCAN-D4": -15.4, "LC-ωPBE-D3(BJ)": -2.4, "ωB97M-V in C-PCM": -8.6}, "energy_without_thermal_terms_by_ωB97M-V_kJ_per_mol": -76.1, "centre": "Ga6", "centre's_charge": 1.08, "centre's_neighbours": [{"atoms": "Ga6–O5", "group": "OH(Ga), which leaves", "length_ang": 1.888, "bond_order": 0.51, "charge": -0.83, "hydrogen_bonds_accepted": 0}, {"atoms": "Ga6–Cl8", "group": "Cl", "length_ang": 2.217, "bond_order": 0.81, "charge": -0.43, "hydrogen_bonds_accepted": 0, "angle_from_the_leaving_atom": 108}, {"atoms": "Ga6–Cl9", "group": "Cl", "length_ang": 2.21, "bond_order": 0.83, "charge": -0.42, "hydrogen_bonds_accepted": 0, "angle_from_the_leaving_atom": 108}, {"atoms": "Ga6–O12", "group": "OH", "length_ang": 1.847, "bond_order": 0.63, "charge": -0.86, "hydrogen_bonds_accepted": 1, "angle_from_the_leaving_atom": 106}]}, {"point": "saddle 1", "what": "Between the two ends of its descents, Ga6–O10 forms and H24 moves from O10 to O12.", "unstable_mode_per_cm": "410i", "that_mode_mostly_changes": ["O12–H24", "O10–H24"], "free_energy_at_25_C_kJ_per_mol": {"ωB97M-V": 16.0, "PBE0-D3(BJ)": 28.9, "r²SCAN-D4": -1.2, "LC-ωPBE-D3(BJ)": 31.0, "ωB97M-V in C-PCM": 2.1}, "energy_without_thermal_terms_by_ωB97M-V_kJ_per_mol": -55.1, "centre": "Ga6", "centre's_charge": 1.04, "centre's_neighbours": [{"atoms": "Ga6–O5", "group": "OH(Ga), which leaves", "length_ang": 1.919, "bond_order": 0.49, "charge": -0.81, "hydrogen_bonds_accepted": 0}, {"atoms": "Ga6–O7", "group": "OH", "length_ang": 1.874, "bond_order": 0.59, "charge": -0.88, "hydrogen_bonds_accepted": 1, "angle_from_the_leaving_atom": 111}, {"atoms": "Ga6–Cl8", "group": "Cl", "length_ang": 2.259, "bond_order": 0.76, "charge": -0.42, "hydrogen_bonds_accepted": 1, "angle_from_the_leaving_atom": 118}, {"atoms": "Ga6–Cl9", "group": "Cl", "length_ang": 2.315, "bond_order": 0.69, "charge": -0.51, "hydrogen_bonds_accepted": 0, "angle_from_the_leaving_atom": 94}, {"atoms": "Ga6–O10", "group": "OH(O)", "length_ang": 2.195, "bond_order": 0.29, "charge": -0.44, "hydrogen_bonds_accepted": 0, "angle_from_the_leaving_atom": 84}], "other_changing_bonds": [{"atoms": "O10–H24", "length_ang": 1.18, "bond_order": 0.44}, {"atoms": "O12–H24", "length_ang": 1.236, "bond_order": 0.39}]}, {"point": "intermediate 1", "what": "an intermediate with the bond whole, and a new group other than water on the metal", "molecules": "Ga₂H₆O₆Cl₂ + 4 H₂O", "free_energy_at_25_C_kJ_per_mol": {"ωB97M-V": -1.5, "PBE0-D3(BJ)": -9.4, "r²SCAN-D4": -16.6, "LC-ωPBE-D3(BJ)": 0.2, "ωB97M-V in C-PCM": -7.9}, "energy_without_thermal_terms_by_ωB97M-V_kJ_per_mol": -76.7, "centre": "Ga6", "centre's_charge": 1.06, "centre's_neighbours": [{"atoms": "Ga6–O5", "group": "OH(Ga), which leaves", "length_ang": 1.887, "bond_order": 0.51, "charge": -0.83, "hydrogen_bonds_accepted": 0}, {"atoms": "Ga6–Cl8", "group": "Cl", "length_ang": 2.197, "bond_order": 0.86, "charge": -0.41, "hydrogen_bonds_accepted": 0, "angle_from_the_leaving_atom": 108}, {"atoms": "Ga6–Cl9", "group": "Cl", "length_ang": 2.211, "bond_order": 0.81, "charge": -0.41, "hydrogen_bonds_accepted": 1, "angle_from_the_leaving_atom": 109}, {"atoms": "Ga6–O10", "group": "O(O)", "length_ang": 1.874, "bond_order": 0.58, "charge": -0.53, "hydrogen_bonds_accepted": 1, "angle_from_the_leaving_atom": 106}]}, {"point": "saddle 2", "what": "Between the two ends of its descents, Ga6–O5 breaks.", "unstable_mode_per_cm": "68i", "that_mode_mostly_changes": ["O5–Ga6"], "free_energy_at_25_C_kJ_per_mol": {"ωB97M-V": 28.5, "PBE0-D3(BJ)": 36.5, "r²SCAN-D4": 16.6, "LC-ωPBE-D3(BJ)": 40.7, "ωB97M-V in C-PCM": 18.0}, "energy_without_thermal_terms_by_ωB97M-V_kJ_per_mol": -57.0, "centre": "Ga6", "centre's_charge": 1.03, "centre's_neighbours": [{"atoms": "Ga6–O5", "group": "OH(Ga), which leaves", "length_ang": 2.562, "bond_order": 0.15, "charge": -0.83, "hydrogen_bonds_accepted": 1}, {"atoms": "Ga6–O7", "group": "OH", "length_ang": 1.878, "bond_order": 0.57, "charge": -0.82, "hydrogen_bonds_accepted": 2, "angle_from_the_leaving_atom": 80}, {"atoms": "Ga6–Cl8", "group": "Cl", "length_ang": 2.219, "bond_order": 0.81, "charge": -0.43, "hydrogen_bonds_accepted": 0, "angle_from_the_leaving_atom": 85}, {"atoms": "Ga6–Cl9", "group": "Cl", "length_ang": 2.277, "bond_order": 0.75, "charge": -0.48, "hydrogen_bonds_accepted": 0, "angle_from_the_leaving_atom": 169}, {"atoms": "Ga6–O10", "group": "O(O)", "length_ang": 1.907, "bond_order": 0.55, "charge": -0.53, "hydrogen_bonds_accepted": 1, "angle_from_the_leaving_atom": 73}]}, {"point": "the products' complex", "molecules": "GaH₈O₅⁺ + GaH₂O₃Cl₂⁻ + 2 H₂O", "free_energy_at_25_C_kJ_per_mol": {"ωB97M-V": 10.6, "PBE0-D3(BJ)": 11.6, "r²SCAN-D4": -3.5, "LC-ωPBE-D3(BJ)": 19.2, "ωB97M-V in C-PCM": 6.8}, "energy_without_thermal_terms_by_ωB97M-V_kJ_per_mol": -69.6, "centre": "Ga6", "centre's_charge": 1.06, "centre's_neighbours": [{"atoms": "Ga6–O5", "group": "OH(Ga), which leaves", "length_ang": 4.198, "bond_order": 0, "charge": -0.87, "hydrogen_bonds_accepted": 1}, {"atoms": "Ga6–O7", "group": "OH", "length_ang": 1.865, "bond_order": 0.59, "charge": -0.83, "hydrogen_bonds_accepted": 2}, {"atoms": "Ga6–Cl8", "group": "Cl", "length_ang": 2.209, "bond_order": 0.84, "charge": -0.42, "hydrogen_bonds_accepted": 0}, {"atoms": "Ga6–Cl9", "group": "Cl", "length_ang": 2.233, "bond_order": 0.78, "charge": -0.42, "hydrogen_bonds_accepted": 1}, {"atoms": "Ga6–O10", "group": "O(O)", "length_ang": 1.876, "bond_order": 0.57, "charge": -0.53, "hydrogen_bonds_accepted": 1}]}], "barrier": {"at_25_C_kJ_per_mol": {"ωB97M-V": 30.9, "PBE0-D3(BJ)": 47.7, "r²SCAN-D4": 33.1, "LC-ωPBE-D3(BJ)": 43.1, "ωB97M-V in C-PCM": 27.9}, "range_over_the_methods_kJ_per_mol": 19.8, "that_range_as_percent_of_ωB97M-V's_barrier": 64, "by_ωB97M-V_it_runs": "from the reactants' complex to saddle 2", "its_parts_by_ωB97M-V_kJ_per_mol": {"energy_in_a_vacuum": 68.4, "the_continuum": -49.3, "zero_point_energy": 6.2, "thermal_enthalpy": -3.2, "minus_T_times_entropy": 8.8}, "the_same_rise_by_the_structures'_B3LYP-D4_kJ_per_mol": 45.5}, "rates": [{"celsius": 25, "barrier_by_ωB97M-V_kJ_per_mol": 30.9, "log10_of_the_rate_per_second_with_1_mol_per_L_of_etchant": {"ωB97M-V": 7.4, "PBE0-D3(BJ)": 4.4, "r²SCAN-D4": 7.0, "LC-ωPBE-D3(BJ)": 5.2, "ωB97M-V in C-PCM": 7.9}}, {"celsius": 80, "barrier_by_ωB97M-V_kJ_per_mol": 42.0, "log10_of_the_rate_per_second_with_1_mol_per_L_of_etchant": {"ωB97M-V": 6.7, "PBE0-D3(BJ)": 5.5, "r²SCAN-D4": 7.8, "LC-ωPBE-D3(BJ)": 4.8, "ωB97M-V in C-PCM": 8.2}}], "other_minima": [{"point": "intermediate 2", "what": "an intermediate with the bond whole, and a new group other than water on the metal", "molecules": "Ga₂H₁₀O₈Cl₂ + 2 H₂O", "free_energy_at_25_C_kJ_per_mol": {"ωB97M-V": 7.9, "PBE0-D3(BJ)": 17.7, "r²SCAN-D4": -2.3, "LC-ωPBE-D3(BJ)": 20.2, "ωB97M-V in C-PCM": -9.9}, "energy_without_thermal_terms_by_ωB97M-V_kJ_per_mol": -71.7, "centre": "Ga6", "centre's_charge": 1.03, "centre's_neighbours": [{"atoms": "Ga6–O5", "group": "OH(Ga), which leaves", "length_ang": 1.979, "bond_order": 0.41, "charge": -0.81, "hydrogen_bonds_accepted": 0}, {"atoms": "Ga6–O7", "group": "OH₂", "length_ang": 2.048, "bond_order": 0.36, "charge": -0.7, "hydrogen_bonds_accepted": 0, "angle_from_the_leaving_atom": 85}, {"atoms": "Ga6–Cl8", "group": "Cl", "length_ang": 2.309, "bond_order": 0.69, "charge": -0.5, "hydrogen_bonds_accepted": 0, "angle_from_the_leaving_atom": 89}, {"atoms": "Ga6–Cl9", "group": "Cl", "length_ang": 2.3, "bond_order": 0.72, "charge": -0.49, "hydrogen_bonds_accepted": 0, "angle_from_the_leaving_atom": 173}, {"atoms": "Ga6–O10", "group": "OH(O)", "length_ang": 2.157, "bond_order": 0.31, "charge": -0.36, "hydrogen_bonds_accepted": 0, "angle_from_the_leaving_atom": 86}, {"atoms": "Ga6–O13", "group": "OH₂", "length_ang": 2.064, "bond_order": 0.35, "charge": -0.7, "hydrogen_bonds_accepted": 0, "angle_from_the_leaving_atom": 87}]}], "ways_into_side_wells": [{"from": "intermediate 1", "to": "intermediate 2", "point": "saddle 3", "what": "Between the two ends of its descents, H18 moves from O13 to O10.", "unstable_mode_per_cm": "354i", "that_mode_mostly_changes": ["O13–H18", "O10–H18"], "free_energy_at_25_C_kJ_per_mol": {"ωB97M-V": 21.5, "PBE0-D3(BJ)": 19.2, "r²SCAN-D4": 3.8, "LC-ωPBE-D3(BJ)": 24.8, "ωB97M-V in C-PCM": 9.5}, "energy_without_thermal_terms_by_ωB97M-V_kJ_per_mol": -44.2, "centre": "Ga6", "centre's_charge": 1.04, "centre's_neighbours": [{"atoms": "Ga6–O5", "group": "OH(Ga), which leaves", "length_ang": 1.921, "bond_order": 0.48, "charge": -0.81, "hydrogen_bonds_accepted": 0}, {"atoms": "Ga6–O7", "group": "OH₂", "length_ang": 2.074, "bond_order": 0.35, "charge": -0.71, "hydrogen_bonds_accepted": 0, "angle_from_the_leaving_atom": 85}, {"atoms": "Ga6–Cl8", "group": "Cl", "length_ang": 2.234, "bond_order": 0.78, "charge": -0.44, "hydrogen_bonds_accepted": 0, "angle_from_the_leaving_atom": 123}, {"atoms": "Ga6–Cl9", "group": "Cl", "length_ang": 2.222, "bond_order": 0.82, "charge": -0.43, "hydrogen_bonds_accepted": 0, "angle_from_the_leaving_atom": 118}, {"atoms": "Ga6–O10", "group": "OH(O)", "length_ang": 2.043, "bond_order": 0.38, "charge": -0.42, "hydrogen_bonds_accepted": 0, "angle_from_the_leaving_atom": 89}], "other_changing_bonds": [{"atoms": "O10–H18", "length_ang": 1.173, "bond_order": 0.45}, {"atoms": "O13–H18", "length_ang": 1.246, "bond_order": 0.39}]}], "net_reaction": {"about": "That bond's reaction with the neutral reagent, between separate molecules in the continuum with no explicit water, each at 1 mol/L but for water, which is pure. The form of [OH][Ga]([OH])(<-[OH2])[O][Ga](<-[OH2])([Cl])[Cl] that is used has OH(Ga) and OH(Ga)(Ga) in place of the named form's O(Ga)(Ga) and OH₂(Ga), since none was found that is clearly lower by ωB97M-V. Against eight measured equilibria, ωB97M-V's net reactions are 28 kJ/mol (109%) too favourable for the four in which HF replaces a borate's OH, and 6 (47%) off on average for the rest.", "smiles": "OO + [OH][Ga]([OH])(<-[OH2])[O][Ga](<-[OH2])([Cl])[Cl] >> O[O][Ga](<-[OH2])([Cl])[Cl] + [OH][Ga]([OH])([OH])<-[OH2]", "free_energy_at_25_C_kJ_per_mol": {"ωB97M-V": 52.2, "PBE0-D3(BJ)": 59.1, "r²SCAN-D4": 54.6, "LC-ωPBE-D3(BJ)": 58.4, "CCSD(T)": 48.3, "ωB97M-V in C-PCM": 60.8}, "energy_without_thermal_terms_by_ωB97M-V_kJ_per_mol": 64.7}, "other_saddles_or_held_points": {"about": "These are the structures' own B3LYP-D4 energies, with no thermal terms, above the reactants' complex. None is on the paths above.", "list": [{"between": ["the reactants' complex", "intermediate 2"], "is_a_saddle": true, "energy_kJ_per_mol": 33.8, "changing_bonds_ang": ["Ga–O 2.65"]}, {"between": ["intermediate 1", "an intermediate with the bond whole, and a new group other than water on the metal"], "is_a_saddle": true, "energy_kJ_per_mol": 35.8, "changing_bonds_ang": ["O–H 1.33", "O–H 1.09", "O–H 1.37", "O–H 1.11"]}, {"between": ["the reactants' complex", "an intermediate with the bond whole, and a new group other than water on the metal"], "is_a_saddle": true, "energy_kJ_per_mol": 50.6, "changing_bonds_ang": ["Ga–O 2.88"]}, {"between": ["the products' complex", "intermediate 2"], "is_a_saddle": true, "energy_kJ_per_mol": 75.6, "changing_bonds_ang": ["O–Ga 2.79", "O–H 1.41", "O–H 1.07"]}]}, "starts_in_the_search": 11086, "series": ["MCl₂(H₂O)–OM(OH)₂(H₂O), in which what changes is the element M", "GaCl₂(H₂O)–OGa(OH)₂(H₂O) with each etchant"], "structures_ang": {"the separate cluster": ["O 1.676 0.951 2.424", "Ga 1.214 0.053 0.914", "O 1.095 1.254 -0.623", "O 2.348 -1.328 0.574", "O -0.640 -0.435 0.905", "Ga -1.889 -0.538 -0.542", "O -1.164 0.769 -1.640", "Cl -3.871 -0.011 0.248", "Cl -1.831 -2.561 -1.403", "H 1.085 1.699 2.597", "H 0.214 1.114 -1.157", "H -0.931 -0.863 1.729", "H 2.061 -1.847 -0.192", "H 1.839 1.193 -1.247", "H -1.203 0.550 -2.585"], "the reactants' complex": ["O -2.699 0.459 0.595", "Ga -1.172 -0.543 0.411", "O -1.016 -0.614 -1.500", "O -1.042 -2.291 0.938", "O 0.279 0.492 1.044", "Ga 0.434 2.368 1.173", "O 1.377 -3.087 0.091", "Cl -1.170 3.083 2.527", "Cl 2.426 2.817 2.017", "O -1.527 1.897 -2.094", "O -2.786 2.191 -1.453", "O 0.239 3.007 -0.549", "O 2.498 -0.863 1.177", "O 1.217 -1.680 -2.236", "H -0.848 2.379 -1.513", "H 1.381 -2.256 -1.447", "H -1.168 -2.399 1.894", "H 0.243 3.976 -0.590", "H 0.459 -2.937 0.447", "H 1.576 -4.029 0.198", "H -0.128 -0.978 -1.844", "H -2.797 1.562 -0.672", "H -1.172 0.309 -1.870", "H 2.226 -1.757 0.855", "H 1.153 -0.019 1.123", "H 2.796 -0.993 2.090", "H 1.948 -1.043 -2.244", "H -2.728 0.948 1.432"], "saddle 1": ["O 1.998 1.059 0.902", "Ga 0.047 0.421 1.255", "O -1.959 0.014 1.512", "O 0.476 -0.405 2.884", "O 0.283 -1.199 0.082", "Ga 1.448 -1.307 -1.439", "O 2.669 0.113 -1.451", "Cl 0.796 -2.586 -3.184", "Cl 2.869 -2.845 -0.453", "O 0.122 0.231 -2.273", "O -1.153 -0.238 -2.769", "O -0.412 1.502 -0.294", "O -0.279 2.182 2.391", "O -2.977 -0.826 -0.755", "H 2.431 0.779 -2.115", "H -2.387 -0.321 0.663", "H -1.340 1.782 -0.301", "H 0.033 2.996 1.963", "H 2.608 0.684 1.556", "H -2.322 -0.610 -1.460", "H 1.102 -1.130 2.748", "H -0.894 -1.085 -3.192", "H 0.390 -1.983 0.642", "H -0.182 0.888 -1.341", "H 0.166 2.147 3.254", "H -3.787 -0.356 -1.007", "H 2.345 0.767 -0.005", "H -2.092 -0.675 2.183"], "intermediate 1": ["O -2.825 0.042 0.318", "Ga -1.160 -0.722 0.263", "O -0.585 -0.844 -1.564", "O -0.792 -2.392 0.922", "O -0.062 0.588 1.077", "Ga 0.197 2.355 0.467", "O 1.893 -2.560 0.725", "Cl 0.408 3.665 2.218", "Cl 1.951 2.414 -0.878", "O -1.291 2.770 -0.595", "O -2.505 2.690 0.203", "O -1.493 1.238 -2.792", "O 2.042 -0.348 2.289", "O 2.006 -0.977 -1.509", "H -3.453 -0.356 -0.304", "H 2.099 -1.559 -0.715", "H -1.102 -2.507 1.833", "H -1.448 1.871 -2.025", "H 0.906 -2.652 0.820", "H 2.271 -3.447 0.819", "H 0.430 -0.891 -1.628", "H -2.699 1.707 0.209", "H -0.901 -0.051 -2.121", "H 2.128 -1.223 1.837", "H 0.734 0.220 1.586", "H 1.892 -0.553 3.224", "H 2.267 -0.089 -1.210", "H -0.910 1.609 -3.471"], "saddle 2": ["O -0.027 2.531 2.072", "Ga 0.056 0.992 1.084", "O 1.616 0.314 2.260", "O 1.284 0.940 -0.459", "O -0.776 -0.668 1.254", "Ga -1.018 -2.049 -0.890", "O 0.769 -1.496 -1.063", "Cl -1.252 -3.771 0.490", "Cl -1.333 -2.877 -2.988", "O -2.467 -0.809 -0.877", "O -3.213 -0.900 0.370", "O -1.466 1.546 -0.222", "O 2.371 -1.922 1.106", "O 0.122 2.675 -2.185", "H -0.737 3.108 1.752", "H 2.363 0.930 2.336", "H 1.159 -0.003 -0.828", "H 1.003 1.567 -1.174", "H -2.477 -0.759 1.024", "H 1.143 -1.825 -1.895", "H 2.074 -2.708 1.590", "H -0.398 -1.216 1.956", "H -1.107 2.067 -0.976", "H 1.982 -0.549 1.887", "H 1.788 -1.872 0.306", "H -1.871 0.720 -0.622", "H 0.398 3.605 -2.189", "H 0.015 2.431 -3.118"], "the products' complex": ["O 0.028 3.272 1.108", "Ga -0.309 1.493 0.815", "O 1.334 0.530 0.299", "O -0.021 -1.651 2.674", "O -1.944 0.637 1.023", "Ga -0.209 -2.157 -1.586", "O 0.696 -1.963 0.032", "Cl -1.024 -4.202 -1.770", "Cl 1.139 -1.697 -3.306", "O -1.556 -0.858 -1.729", "O -2.583 -1.173 -0.744", "O -0.784 1.634 -1.204", "O 1.790 1.355 -2.221", "O 0.173 0.978 2.765", "H -0.154 3.799 0.316", "H 1.661 0.824 -0.593", "H 0.127 -1.828 1.712", "H -0.932 -1.935 2.849", "H -2.370 -0.508 -0.015", "H 1.440 -2.582 0.101", "H 1.777 0.549 -2.769", "H -2.096 0.343 1.932", "H 0.024 1.785 -1.741", "H 1.166 -0.468 0.214", "H 2.533 1.889 -2.544", "H -1.106 0.726 -1.487", "H 1.068 1.238 3.038", "H 0.133 -0.028 2.833"], "intermediate 2": ["O 0.385 1.395 1.428", "Ga -1.279 0.795 0.826", "O -2.098 2.132 -0.147", "O -2.231 -0.204 2.050", "O -0.690 -0.505 -0.424", "Ga 1.094 -1.068 -1.070", "O 0.458 -0.410 -2.902", "Cl 0.306 -3.226 -1.299", "Cl 3.246 -1.478 -1.771", "O 1.518 -1.572 0.984", "O 2.117 -0.617 1.874", "O -1.106 1.713 -2.687", "O 1.708 0.871 -0.719", "O -0.543 -2.298 2.358", "H 0.380 2.234 1.912", "H 2.672 0.921 -0.622", "H -2.489 0.299 2.837", "H 0.692 -1.893 1.502", "H -0.121 0.414 -2.817", "H 1.176 -0.186 -3.517", "H -0.296 -2.415 3.288", "H 1.488 0.159 1.832", "H -1.477 1.886 -1.782", "H -1.305 -1.249 -0.517", "H -1.198 -1.548 2.348", "H -0.647 2.531 -2.934", "H 1.304 1.267 0.114", "H -3.064 2.054 -0.144"], "saddle 3": ["O -0.880 1.077 -2.386", "Ga -0.113 1.326 -0.730", "O -1.484 1.252 0.505", "O 0.920 2.839 -0.466", "O 1.096 -0.147 -0.384", "Ga 1.122 -1.373 1.094", "O 2.672 -0.186 1.796", "Cl -0.109 -1.070 2.934", "Cl 2.460 -3.142 0.954", "O -0.479 -2.341 0.274", "O -0.239 -2.723 -1.095", "O 2.146 2.364 1.880", "O -2.552 -1.104 0.128", "O -2.844 -0.750 -2.502", "H 3.046 -0.453 2.651", "H -1.166 1.352 1.416", "H 1.496 2.585 2.565", "H -1.495 -1.758 0.213", "H 2.452 0.803 1.867", "H -2.127 -0.057 -2.531", "H 1.557 2.984 -1.182", "H -0.305 -3.693 -1.045", "H 2.001 0.117 -0.622", "H 1.708 2.598 1.015", "H -2.237 -0.172 0.354", "H -3.655 -0.290 -2.763", "H -0.224 1.006 -3.095", "H -2.767 -1.046 -0.848"]}, "run_times": ["search by a learned potential (OrbMol-v2) plus a model of solvation (28 atoms): 710 s on 32 vCPUs (AMD EPYC).", "convergence of saddles, with the descents to their ends, by B3LYP-D4 in C-PCM water, in PySCF, 12 runs (28 atoms): 425 to 5,772 s each on 16 vCPUs (AMD EPYC, Intel Xeon).", "relaxation of the lowest candidates by B3LYP-D4 in C-PCM water, in PySCF, 8 runs (28 atoms): 156 to 3,150 s each on 16 vCPUs (AMD EPYC, Intel Xeon).", "search by a learned potential (OrbMol-v2) plus a model of solvation, 7 runs (13 to 28 atoms): 64 to 2,149 s each on 16 vCPUs (AMD EPYC, Intel Xeon).", "vibrations by B3LYP-D4 in C-PCM water, in PySCF, 8 runs (28 atoms): 801 to 2,568 s each on 32 vCPUs (AMD EPYC, Intel Xeon).", "def2-TZVPD single points in PySCF, in four functionals in SMD water, and in ωB97M-V also in C-PCM and a vacuum, 13 runs (28 atoms): 838 to 1,586 s each on 8 vCPUs (AMD EPYC, Intel Xeon).", "relaxation of the lowest candidates by B3LYP-D4 in C-PCM water, in PySCF (15 atoms): 342 s on 8 vCPUs (AMD EPYC).", "vibrations by B3LYP-D4 in C-PCM water, in PySCF (15 atoms): 307 s on 16 vCPUs (Intel Xeon).", "relaxation of the lowest candidates by B3LYP-D4 in C-PCM water, in PySCF, 4 runs (4 to 13 atoms): 19 to 158 s each on 4 vCPUs (AMD EPYC).", "vibrations by B3LYP-D4 in C-PCM water, in PySCF, 4 runs (4 to 13 atoms): 13 to 184 s each on 4 vCPUs (AMD EPYC, Intel Xeon).", "search by a learned potential (OrbMol-v2) plus a model of solvation, 3 runs (4 to 10 atoms): 60 to 240 s each on 4 vCPUs (AMD EPYC).", "def2-TZVPD single points in PySCF, in four functionals in SMD water, and in ωB97M-V also in C-PCM and a vacuum, 5 runs (4 to 15 atoms): 22 to 477 s each on 4 vCPUs (AMD EPYC, Intel Xeon)."]}